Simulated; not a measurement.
{"formula": "WMoMn4", "space_group": "F-43m", "property": "plasma frequency and Fermi velocity", "method": {"name": "r²SCAN", "program": "The DFT code and BoltzTraP2 26.3.1", "known_error": "In our tests on 28 metals, its plasma frequencies missed the measured ones by 13% in the median and were mostly too high, most of all in the magnets Fe and FeSn, at 1.7 and 2.6 times the measured."}, "notes": ["BoltzTraP2 interpolated the bands from 555 irreducible k-points. The sums over the Fermi surface are at 300 K, without spin–orbit coupling, averaged over magnetic domains. The plasma frequency is Drude's, unscreened. All electrons are taken to have one mean free path λ, which isn't calculated. Correlations that make electrons heavier are left out.", "These are the figures of the magnetic order that is given, and can change much with that order.", "The remaining notes are on the crystal's structure and ground state.", "r²SCAN can give a metal moments that are too large, or that the real one lacks, and can choose the wrong order."], "caution": "The crystal's structure or ground state is in some doubt; see the notes after the results.", "structure": {"cell": {"a": 6.876}, "sites": [["W", "4a", 0, 0, 0], ["Mo", "4c", 0.25, 0.25, 0.25], ["Mn", "16e", 0.6251, 0.6251, 0.6251]], "relaxed_in": "r²SCAN", "starting_structure": "a calculated one from the Alexandria database"}, "values": {"plasma_frequency_eV": 2.19, "rms_fermi_velocity_1e5_m_per_s": 1.97, "resistivity_times_mean_free_path_1e-16_ohm_m2": 21.7}, "ground_state": {"method": "r²SCAN", "program": "dft", "energy_above_hull_meV_per_atom": 144, "magnetic_order": "antiferromagnetic"}, "notes_on_the_results": {"notes": ["On their own k-mesh, these sums have 0.64 states per eV and atom at the Fermi level.", "The remaining notes are on the crystal's structure and ground state.", "In its magnetic order, a distortion strains the crystal by up to 0.5% and shifts atoms by up to 0.06 Å, which is averaged out in the structure that is given."]}, "run_times": {"this_property": ["r²SCAN single point with band energies, 6 runs (12 atoms, 864 k-points, spin-polarised): from 47 s (bands at 93 k-points) to 1.9 min (bands at 320 k-points) on 16 vCPUs (AMD EPYC), summing to 7.4 min.", "BoltzTraP2, band interpolation and Boltzmann transport, 3 runs (12 atoms): from 4 s (16 bands, 93 irreducible k-points) to 9 s (18 bands, 219 irreducible k-points) on 4 vCPUs (AMD EPYC), summing to 21 s.", "Together these used 2.0 vCPU-hours."]}}